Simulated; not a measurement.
{"formula": "CoIr", "space_group": "C2/m", "property": "electric field gradients and quadrupole couplings", "method": {"name": "r²SCAN", "program": "dft", "known_error": "These runs use the DFT code's usual PAW data, as the ground state did."}, "notes": ["The gradients are for atoms at rest. Vzz is the tensor's principal value of largest size. A coupling is the size of eQVzz/h, for the isotope's tabulated quadrupole moment Q (Stone, IAEA, INDC(NDS)-0833, 2021).", "Spin–orbit coupling is left out, which can move the gradients at and beside Ir. In our tests it moved some heavy elements' by next to nothing, and Bi's in Bi₂Se₃ by over half.", "The gradients are those of the magnetic state, whose order, uneven filling of the orbitals or slight distortion can give a site a gradient or an asymmetry that the structure's symmetry forbids. Where it makes a site's atoms differ, the largest is given. An NQR line leaves out the hyperfine field of that order, which would split it.", "The remaining notes are on the crystal's structure and ground state.", "r²SCAN puts the magnetic metals Cr, Fe and Co too low in energy beside many of their compounds, so one that has been made can seem unstable, most of all where that element is among its competing phases.", "r²SCAN can give a metal moments that are too large, or that the real one lacks, and can choose the wrong order."], "caution": "Some of these results are doubtful; see the notes after them.", "values": {"sites": {"Co": {"Vzz_1e21_V_per_m2": -1.87, "asymmetry": 0.25, "isotope": "59Co", "quadrupole_coupling_size_MHz": 19.0, "highest_NQR_line_MHz": 4.04}, "Ir": {"Vzz_1e21_V_per_m2": -1.19, "asymmetry": 0.23, "Vzz_axis": "at 43° to its shortest bond (to Co)", "isotope": "191Ir", "quadrupole_coupling_size_MHz": 23.4, "highest_NQR_line_MHz": 11.8}}}, "structure": {"cell": {"a": 9.545, "b": 2.675, "c": 4.535, "beta": 117.83}, "sites": [["Co", "4i", 0.1287, 0, 0.2965], ["Ir", "4i", 0.3765, 0, 0.2068]], "relaxed_in": "r²SCAN", "starting_structure": "a calculated one from the Alexandria database"}, "ground_state": {"method": "r²SCAN", "program": "dft", "energy_above_hull_meV_per_atom": 11, "magnetic_order": "ferromagnetic"}, "notes_on_the_results": {"notes": ["By Löwdin's projections in the DFT code, Ir's d orbitals hold 7.99 electrons, and dxy + dx²−y² − (dxz + dyz)/2 − dz² is +0.11, with z along the axis of Vzz. These counts move charge from anions to cations, so they compare only between sites with like neighbours, and to about 0.03 electron. A positive imbalance makes Vzz more positive, but uneven p orbitals, which aren't counted, often outweigh it.", "The gradient at Ir is less sure than the known error says.", "At Co, a coarser mesh of k-points may change the gradient by up to a quarter, or by 0.04 × 10²¹ V/m² where it is small."]}, "run_times": {"this_property": ["r²SCAN single point with electric field gradients (4 atoms, 21,952 k-points, spin-polarised): 2.6 min on 16 vCPUs (Intel Xeon).", "r²SCAN single point with electric field gradients on a coarser k-mesh as a check (4 atoms, 7,776 k-points, spin-polarised): 45 s on 16 vCPUs (Intel Xeon).", "r²SCAN single point (4 atoms, 5,120 k-points, spin-polarised): 79 s on 16 vCPUs (AMD EPYC).", "Together these used 74 vCPU-minutes."]}}